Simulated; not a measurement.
{"formula": "Y6CP2Te3", "space_group": "C2/m", "property": "plasma frequency and Fermi velocity", "method": {"name": "r²SCAN", "program": "The DFT code and BoltzTraP2 26.3.1", "known_error": "In our tests on 28 metals, its plasma frequencies missed the measured ones by 13% in the median and were mostly too high, most of all in the magnets Fe and FeSn, at 1.7 and 2.6 times the measured."}, "notes": ["BoltzTraP2 interpolated the bands from 227 irreducible k-points. The sums over the Fermi surface are at 300 K, without spin–orbit coupling. The plasma frequency is Drude's, unscreened. All electrons are taken to have one mean free path λ, which isn't calculated. Correlations that make electrons heavier are left out."], "structure": {"cell": {"a": 7.015, "b": 12.141, "c": 7.367, "beta": 108.47}, "sites": [["Y", "4i", 0.2411, 0, 0.7938], ["Y", "8j", 0.2217, 0.1547, 0.2012], ["C", "2a", 0, 0, 0], ["P", "4g", 0, 0.3341, 0], ["Te", "2d", 0, 0.5, 0.5], ["Te", "4h", 0, 0.1728, 0.5]], "relaxed_in": "r²SCAN", "starting_structure": "a calculated one from the Alexandria database"}, "values": {"plasma_frequency_eV": 3.23, "rms_fermi_velocity_1e5_m_per_s": 5.47, "resistivity_times_mean_free_path_1e-16_ohm_m2": 26.7, "lowest_plasma_frequency_eV": 2.09, "highest_plasma_frequency_eV": 3.71, "resistivity_times_mean_free_path_along_best_axis_1e-16_ohm_m2": 20.7, "resistivity_times_mean_free_path_along_worst_axis_1e-16_ohm_m2": 59.6}, "ground_state": {"method": "r²SCAN", "program": "dft", "energy_above_hull_meV_per_atom": 11, "magnetic_order": "none"}, "notes_on_the_results": {"notes": ["The plasma frequency is 3.71 eV along b, 3.62 along a and 2.09 normal to the ab plane, with a root mean square of 3.23. On their own k-mesh, these sums have 0.33 states per eV and atom at the Fermi level.", "The resistivity times λ is 20.7 × 10⁻¹⁶ Ω m² along b, 21.2 along a and 59.6 normal to the ab plane, with a harmonic mean of 26.7."]}, "run_times": {"this_property": ["r²SCAN single point with band energies, 3 runs (12 atoms, 180 k-points): from 11 s (bands at 84 k-points) to 22 s (bands at 320 k-points) on 16 vCPUs (AMD EPYC), summing to 50 s.", "BoltzTraP2, band interpolation and Boltzmann transport, 2 runs (12 atoms, 3 bands): 3 s (84 irreducible k-points) and 3 s (227 irreducible k-points) on 4 vCPUs (AMD EPYC).", "Together these used 14 vCPU-minutes."]}}